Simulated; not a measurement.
{"formula": "BaBi2B4O10", "space_group": "P2_1/c", "property": "point defect", "of": {"defect": "Si on B's site", "site": ["B", "4e", 0.2166, 0.5842, 0.3276]}, "method": {"name": "HSE06 supercell at one k-point, with the atoms held where r²SCAN left them after a search in PBEsol, and corrected for its size", "program": "VASP 6.6.1, with our DFT code for the band gap and the permittivities, and pydefect 0.10.1 for the correction"}, "notes": ["Only the nearest neighbours are listed, so longer bonds may be left out.", "In such a compound of Bi, HSE06's gap may be too wide as well as too narrow, and the levels' depths err with it.", "The remaining notes are on the crystal's structure and ground state.", "With spin–orbit coupling a gap in r²SCAN is usually too narrow, so it needn't be nearer the real one than the gap without."], "caution": "Some of these results are doubtful; see the notes after them.", "structure": {"cell": {"a": 10.173, "b": 6.392, "c": 12.491, "beta": 102.99}, "sites": [["Ba", "4e", 0.1276, 0.0936, 0.3765], ["Bi", "4e", 0.273, 0.6493, 0.6283], ["Bi", "4e", 0.4834, 0.178, 0.6169], ["B", "4e", 0.0063, 0.1094, 0.1048], ["B", "4e", 0.1971, 0.1292, 0.659], ["B", "4e", 0.2166, 0.5842, 0.3276], ["B", "4e", 0.3879, 0.2049, 0.8297], ["O", "4e", 0.0556, 0.5818, 0.6374], ["O", "4e", 0.0889, 0.2353, 0.5766], ["O", "4e", 0.1264, 0.6641, 0.3996], ["O", "4e", 0.1323, 0.0083, 0.73], ["O", "4e", 0.2733, 0.5024, 0.0966], ["O", "4e", 0.2874, 0.7272, 0.7982], ["O", "4e", 0.2889, 0.2124, 0.2257], ["O", "4e", 0.313, 0.0653, 0.8885], ["O", "4e", 0.4385, 0.124, 0.4054], ["O", "4e", 0.4959, 0.0965, 0.7901]], "relaxed_in": "r²SCAN", "starting_structure": "a calculated one from the Materials Project"}, "values": {"host_band_gap_eV": 4.7, "stable_charges": [1, -1], "transition_levels": [{"charges": "+1/-1", "above_valence_band_eV": 3.77, "below_conduction_band_eV": 0.93}]}, "ground_state": {"method": "r²SCAN", "program": "our DFT code", "energy_above_hull_meV_per_atom": 0, "magnetic_order": "none"}, "notes_on_the_results": {"notes": ["Charges from +1 to −1 were calculated, in a supercell of 136 atoms whose images lie 12.0 Å apart. There, at one mean-value k-point, away from Γ, VASP relaxed 13 defect structures with PBEsol, and then, with r²SCAN, the best at each charge that the defect held. A relaxation stops, often at its first step in the second functional, once it is predicted to gain under 4 meV more in the first or 8 meV in the second, and that gain is counted. One that runs out of steps may have up to 50 meV left. The size correction (after Kumagai and Oba) uses a static permittivity of 11.1 to 16.0 by axis. Of three sites it is on the one that is lowest at a charge of +1, by 0.12 and 0.18 eV in PBEsol. Its other charges were started only there, and on another site its levels may differ. Of the four sites that B has, only three were calculated.", "VASP then ran HSE06 on four of the defect's structures and on the perfect cell, with the atoms held. Those are the states that were stable in r²SCAN or might become so, and the hybrid hasn't tested any other charge. The valence-band top is the perfect cell's highest level, moved by r²SCAN's step from its k-point to the true top, and the gap of 4.7 eV is HSE06's by our DFT code. These values leave out spin–orbit coupling, which narrows the ground state's gap by 0.41 eV.", "As the Fermi level rises through the gap, the defect's charge goes from +1 to −1. (+1/−1) lies 3.77 eV above the valence-band top and 0.93 eV below the conduction-band bottom. It takes more than one electron at once (negative U), and there the charge 0 lies 0.14 eV higher.", "Counting from the valence-band top, the study from r²SCAN's energies, in the same gap, has (+1/0) at 3.54 eV; (0/−1) unsettled at 4.10 eV. That study's energy at a charge of 0 isn't plain r²SCAN's, whose self-interaction tends to spread a carrier. The trapped electron's energy is taken from its orbital, as calculated in the same structure without that carrier.", "At a charge of +1, it has 4 O at 1.60 to 1.63 Å, where B had 4 O at 1.45 to 1.51 Å. At a charge of −1, it has 4 O at 1.58 to 1.64 Å, where B had 4 O at 1.45 to 1.51 Å, and 2 Bi atoms have moved 0.6 to 0.7 Å off their sites.", "At a charge of −1, HSE06 leaves a force of 0.8 eV/Å, net of any in the perfect cell, on an atom, so that state might gain up to some tenths of an eV by relaxing. With self-interaction taken out, the study in r²SCAN traps an electron 1.16 eV from the conduction-band bottom, at a charge of 0. Methods can differ by half an eV or more on such a carrier, even on one structure.", "The remaining notes are on the crystal's structure and ground state.", "The ground state's band edges weren't searched for again with spin–orbit coupling, so its gap with that may be too wide.", "Without spin–orbit coupling, a wide gap in r²SCAN of an oxide of Bi is typically within about 10% of the measured edge of absorption."], "on_the_method": {"known_error": "Twenty donors' levels were 0.13 eV from measured ones on average, but the eight deeper than 0.1 eV were 0.3 off and the worst 1.2."}}, "run_times": {"this_property": ["Our DFT code, r²SCAN single point (68 atoms, 18 k-points): 20 s on 16 vCPUs (AMD EPYC).", "Our DFT code, HSE06 single point with band energies (68 atoms, 12 k-points, bands at 2 k-points): 6.1 min on 32 vCPUs (AMD EPYC).", "Our DFT code, r²SCAN single point with band energies (68 atoms, 30 k-points, bands at 4 k-points): 18 s on 16 vCPUs (AMD EPYC).", "Our DFT code, r²SCAN DFPT Γ-point phonons, permittivity and Born charges with their ground state (68 atoms, 18 k-points, further k-points of its own for the field's response): 7.0 min on 16 vCPUs (AMD EPYC).", "pydefect, finite-size charge corrections, 21 runs: 2 to 8 s each on 4 vCPUs, summing to 87 s.", "Its runs, timed or not, include those on the perfect crystal, and the semilocal search for the defect's structures."]}}